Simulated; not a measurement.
{"formula": "FeF2", "space_group": "C2/m", "property": "effective masses", "method": {"name": "r²SCAN+U without spin–orbit coupling or phonons, as the bare bands' conductivity masses, averaged over each edge's carriers at 300 K", "program": "The DFT code and BoltzTraP2 26.3.1"}, "notes": ["A carrier's mass is the harmonic mean over directions.", "The distance to the next band is the least at one k-point, among the states within 0.1 eV of the edge.", "A density-of-states mass is that of one band with both spins which would hold as many carriers.", "The moments are held in their order, which a real crystal may have lost at 300 K. Another order, even of nearly the same energy, can halve or double a heavy mass.", "Values are capped at 50 mₑ. A heavier mass is only rough, and the interpolation's noise can make it far too light.", "These masses can depend strongly on the U, and with the same U two codes differed by a quarter in one of our tests. Real carriers in such a crystal may hop as small polarons, which are left out.", "Coordinates of k are in the reciprocal axes of the conventional cell.", "The remaining notes are on the crystal's structure and ground state.", "In our tests on five chlorides and bromides, the gap in r²SCAN with a U was up to 1.5 eV too narrow. We have tested no fluoride, whose gap may be several eV too narrow.", "r²SCAN+U can choose the wrong magnetic order, or give one to a crystal that really has none."], "caution": "Some of these results are doubtful; see the notes after them.", "structure": {"cell": {"a": 14.701, "b": 3.327, "c": 4.701, "beta": 95.23}, "sites": [["Fe", "2a", 0, 0, 0], ["Fe", "4i", 0.3405, 0, 0.4551], ["F", "4i", 0.0912, 0, 0.3408], ["F", "4i", 0.2378, 0, 0.7141], ["F", "4i", 0.4311, 0, 0.1647]], "relaxed_in": "r²SCAN+U (U = 2.5 eV on Fe)", "starting_structure": "a calculated one from the Alexandria database"}, "values": {"electron_mass_mₑ": 0.54, "electron_masses_by_direction_mₑ": {"at 33° from the normal to the ab plane": 0.64, "across that direction": 0.5}, "electron_density_of_states_mass_mₑ": 0.34, "effective_density_of_conduction_states_at_300_K_per_cm3": 5e+18, "conduction_bottom_at": "Γ", "distance_to_the_next_conduction_band_of_its_spin_eV": 0.67, "distance_to_the_conduction_bottom_of_the_other_spin_eV": 0.2, "hole_mass_mₑ": 41, "hole_masses_by_direction_mₑ": {"along b": 17, "at 10° from the normal to the bc plane": "over 50", "at 10° from c": "over 50"}, "hole_density_of_states_mass_mₑ": 28, "effective_density_of_valence_states_at_300_K_per_cm3": 3.6e+21, "valence_top_at": "near k = (0.83, 0.3, −0.24)", "distance_to_the_next_valence_band_of_its_spin_eV": 0.0, "distance_to_the_valence_top_of_the_other_spin_eV": 0.12}, "ground_state": {"method": "r²SCAN+U", "program": "dft", "energy_above_hull_meV_per_atom": 39, "magnetic_order": "ferrimagnetic"}, "notes_on_the_results": {"notes": ["Holes, whose edge lies at a point near k = (0.83, 0.3, −0.24): 16.6 mₑ along b, 100 at 10° from the normal to the bc plane and 280 at 10° from c, with a harmonic mean of 40.5. Their density-of-states mass, that of one band with both spins which would hold as many carriers as all their valleys do, is 27.5 mₑ. At the edge's own wavevector, the next band of its spin lies 0.09 eV lower. Among the states within 0.1 eV of the edge, that vertical distance falls to zero. The other spin's edge lies about 0.12 eV lower.", "HSE06 puts the valence top near k = (0.62, 0.38, −0.13), so the holes' masses may differ from these.", "The remaining notes are on the crystal's structure and ground state.", "The crystal lies 39 meV per atom above another structure of this formula, a measured one (COD 9007536) in space group P4_2/mnm."], "on_the_method": {"known_error": "We have no test on magnets or on bands as narrow as its holes', whose masses depend strongly on the functional and the U, and whose real carriers often hop as small polarons."}}, "run_times": {"this_property": ["r²SCAN+U single point with band energies, 6 runs (9 atoms, 336 k-points, spin-polarised): from 8 s (bands at 1 k-point) to 17 s (bands at 320 k-points) on 16 vCPUs (AMD EPYC), summing to 71 s.", "BoltzTraP2, band interpolation and Boltzmann transport (9 atoms, 5 bands, 354 irreducible k-points): 12 s on 4 vCPUs (AMD EPYC).", "Together these used 20 vCPU-minutes."]}}